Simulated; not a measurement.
{"title": "H₂O₂ breaking the Si–Si dimer bond of (*Ge)(*Si)(*SiH)SiH, on Si(100)-(2×1), with one H on each dimer atom", "sort": "cleavage of a dimer bond", "process": "chemical etching, by neutral molecules or atoms in a vacuum, with no ions, light or solvent", "equation": "(*Ge)(*Si)(*SiH)SiH + H₂O₂(g) → (*Ge)(*Si)SiH(OH) + *SiH(OH)", "notation": "A star marks an atom that is bound to the rest of the solid, a dot a dangling bond, and (g) one molecule or atom in the gas.", "surface": "Si(100)-(2×1), with one H on each dimer atom. Ge took the place of one of the Si atoms that bind the reacting atom to the solid.", "molecules": ["H₂O₂, hydrogen peroxide"], "series": [{"series": "A molecule breaks one of a surface atom's bonds (the proton's relay: none; the surface: Si(100)-(2×1), with one H on each dimer atom; the site: 1; the bond: to *SiH (a dimer bond); the atom's end groups: H; the atom's bonds to the solid: 3; the atom's replaced neighbours: 1 Ge)", "what_changes": "the etchant", "here": "H₂O₂"}, {"series": "A molecule breaks one of a surface atom's bonds (the etchant: H₂O₂; the proton's relay: none; the surface: Si(100)-(2×1), with one H on each dimer atom; the site: 1; the atom's end groups: H; the atom's bonds to the solid: 3; the atom's replaced neighbours: 1 Ge; the kind of bond: one to the solid)", "what_changes": "the bond", "here": "to *SiH (a dimer bond)"}, {"series": "A molecule breaks one of a surface atom's bonds (the etchant: H₂O₂; the proton's relay: none; the surface: Si(100)-(2×1), with one H on each dimer atom; the site: 1; the atom's end groups: H; the atom's bonds to the solid: 3; the kind of bond: one to the solid)", "what_changes": "the atom's replaced neighbours, and where an atom has unlike bonds the one that breaks", "here": "1 Ge, bond to *SiH (a dimer bond)"}], "method": {"slab": "The slab was cut from the bulk crystal, with 7 atomic layers and an H-capped back. The lowest 2 layers and their H are held. For this record DFT relaxed all but the 32 held atoms of the slab's 80 (GeSi₅₅H₂₄), in a periodic cell of 10.87 by 10.87 Å at 90° (1.18 nm²) that is 25 Å high.", "dft": "Plane-wave PAW DFT, with a cutoff of 540 eV (around which the plane waves fade out), a 2×2 mesh of k-points shifted from Γ by 0.5 and 0.5 of a step, Gaussian smearing of 0.01 eV and a dipole correction. Each gas is one molecule in a box, at the same cutoff. Structures were converged on r²SCAN+rVV10's own forces, to 0.03 eV/Å unless a doubt says otherwise, by our optimiser, in which a learned potential only chooses the next point. Each energy is then a single point with a search for lower electronic states, magnetic ones included. The values in HSE06-D3(BJ), rev-vdW-DF2, RPBE and ωB97M-V are such single points on r²SCAN+rVV10's structures, and not those methods' own minima or saddles. RPBE has no dispersion term, so can put a state that dispersion binds, as it does a large adsorbed molecule, far too high.", "search": "Paths were searched with the potential PET-MAD (PET-MAD-S 1.6, learned from r²SCAN without spin), with D3(BJ) added. From 1 choice of reacting atoms it relaxed 112 poses with the bonds half made, tried to climb from 17 of them to saddles, and drove the bonds from 26 other starts, and found 2 paths, repeats included. One of the lowest paths was then tried in DFT. A path, or another reaction altogether, may exist. Beside those counts, a second search from 40 new starts, with another learned potential, offered DFT no further path. Paths that begin after some other reaction were refused. That was so for 2 of the first search's tries, so another reaction may come first. Products with no other broken bond were also sought from every side of the bond. DFT also relaxed an adsorbed form that an earlier search had met on this surface, for this step or another. That gave the adsorbed complex. In a further try DFT led the etchant to the bond along 2 open lines, which PET-MAD had helped to choose. On a line, one of the etchant's atoms was held near points 0.2 Å apart while the rest relaxed roughly, and was then let go. Saddles were sought freely from the humps of any line that ended as asked. Of 2 starts, none gave the step's new bonds with no other change, and 2 took the etchant to another atom or bond.", "zero_point_terms": "They are harmonic, from the vibrations of 12 atoms at and around the reacting bonds, with all the others held.", "warnings": "The optimiser's points go through the program's interface for dynamics, which can warn of a trajectory's energy whenever the search jumps to an unrelated structure. A real change of electronic state at a given structure shows against its single point, and is then listed as a doubt."}, "known_errors": ["Where 17 saddles from the same search were set against experiments, mostly for small molecules on silicon and metals, r²SCAN+rVV10's energy from the gas was off by 0.38 eV on average (70% of their mean size), and too low in 16. Against seven measured activation energies of eliminations from silanes, halodisilanes and germanes in the gas, r²SCAN+rVV10 with zero-point terms was off by 0.18 eV on average (8%), and missed our mark on the changes between like reactions (0.28 eV off, or about 100% of their mean size). On those molecules ωB97M-V (7%) and CCSD(T) (5%) met our marks. The highest step of one atom's removal didn't predict the measured activation energies of eight whole etches of Si and SiO₂, and missed our mark. Three of those, all by halogens or their atoms, had a stage for which no path to a stable product was found, and the other five were off by 0.8 eV on average (about 80%).", "In a random 44 steps with a whole barrier, a harder search from another seed moved that by a mean 0.04 eV (3%), and lowered no highest saddle by over 0.05 eV, but in two it found only a barrier 0.3 or 0.5 eV (5 or 48%) higher. Of eight with a partial or stray path, it lowered one by 1.05 eV (75% of those barriers' mean). Of 11 with no barrier, it gave a saddle in one. ", "Energies are electronic ones, extrapolated to no smearing, with no zero-point, thermal or entropy terms and no spin–orbit coupling. They hold for this slab and coverage, and the slab's size wasn't varied for this case."], "doubts": ["In this step both of the molecule's halves form new bonds. A step in which one atom is taken and the rest escapes as a radical wasn't searched, and may be easier.", "This is the flat monohydride, whereas a wafer that was last cleaned in HF is rougher and richer in H."], "reacting_bonds": {"mechanism_searched": "The reacting Si atom gains OH, and the Si atom from which it parts gains OH.", "where_the_product's_search_began": "directly", "bonds_to_form": ["Si49–O81", "Si52–O82"], "bonds_to_break": ["O81–O82", "Si49–Si52"]}, "outcome": "No path for this step was found, so the barrier is unknown. The search ended thus: “The etchant had already reacted where the path began.” The product is the lowest that a separate search with the potential found, relaxed by DFT. But a freer search for the etchant's first reaction there, which has a record of its own, did find a path on which this bond parts.", "values": [{"quantity": "barrier", "definition": "No path was found.", "eV": null}, {"quantity": "adsorption energy", "definition": "The energy of the adsorbed complex less that of the reactants apart. It's negative where the gas binds, before it reacts. Only places near the reacting sites were searched.", "eV": {"r²SCAN+rVV10": -0.31, "HSE06-D3(BJ)": -0.27, "rev-vdW-DF2": -0.27, "RPBE": 0.14, "ωB97M-V": -0.3}, "agreement": "The slab's 4 methods with dispersion agree on the sign, and span 0.04 eV, or 13% of r²SCAN+rVV10's value. RPBE, without dispersion, has the opposite sign to r²SCAN+rVV10.", "zero_point_term_to_add_eV": {"r²SCAN+rVV10": 0.03}}, {"quantity": "reaction energy", "definition": "The energy of the surface after the step less that of the reactants apart. It's negative where the step releases energy.", "eV": {"r²SCAN+rVV10": -5.31, "HSE06-D3(BJ)": -5.16, "rev-vdW-DF2": -5.0, "RPBE": -4.34, "ωB97M-V": -5.37}, "agreement": "The slab's 4 methods with dispersion agree on the sign, and span 0.37 eV, or 7% of r²SCAN+rVV10's value. RPBE, without dispersion, has the same sign as r²SCAN+rVV10.", "zero_point_term_to_add_eV": {"r²SCAN+rVV10": 0.07}}], "states": {"about": "All of these are r²SCAN+rVV10's, unless a key names another method. An atom's number is its place in the cell, and a bonded neighbour is any atom within about 1.3 times the sum of the covalent radii, which at a saddle can be a mere contact. Energies count from the surface before the step, with any arriving gas far away. Stiff vibrations are the harmonic ones above 1300 cm⁻¹, of the atoms around the reacting bonds alone. Bader's charges are left out where their basins were doubtful, and on a slab with covalent bonds between like atoms, where their signs can mislead. Löwdin's are on another scale, and are too positive by the electrons that their orbitals miss, as their mean shows. A slab's gap and edges are those of the whole thin slab at its k-points, surface states and underside included, so they aren't the material's own. Those points omit Γ, so they can overstate even the slab's gap, and serve only to compare states. Where a molecule has no bound empty level, its LUMO is a state of its box. The dipole is the whole cell's, and is positive where its positive end is on top.", "in_order": [{"state": "the surface before the step", "is": "a minimum", "lengths_Å": {"Si49–Si52": 2.41}, "stiff_vibrations_per_cm": [2155, 2162], "bonded_neighbours_Å": {"Si49": "H73 1.49, Si41 2.35, Si52 2.41, Ge48 2.39", "Si52": "H76 1.49, Si44 2.35, Si43 2.36, Si49 2.41"}, "loewdin_charges_e": {"Si49": 0.18, "Si52": 0.15, "mean of all atoms": 0.04}, "gap_eV": {"r²SCAN+rVV10": 1.68, "HSE06-D3(BJ)": 2.11}, "band_edges_from_the_vacuum_eV": {"r²SCAN+rVV10": {"highest_filled": -5.23, "lowest_empty": -3.54}, "HSE06-D3(BJ)": {"highest_filled": -5.47, "lowest_empty": -3.36}}, "dipole_e_Å": 0.04}, {"state": "the arriving gas", "is": "a molecule of H₂O₂", "lengths_Å": {"O81–O82": 1.45}, "stiff_vibrations_per_cm": [1335, 1441, 3755, 3759], "bonded_neighbours_Å": {"O81": "H83 0.97, O82 1.45", "O82": "H84 0.97, O81 1.45"}, "loewdin_charges_e": {"O81": -0.36, "O82": -0.36, "mean of all atoms": 0.04}, "homo_lumo_gap_eV": {"r²SCAN+rVV10": 5.96, "HSE06-D3(BJ)": 7.36}}, {"state": "the adsorbed complex", "is": "a minimum off the path, the lowest that was found with the gas whole, which may lie at another site", "energy_eV": -0.31, "lengths_Å": {"O81–O82": 1.45, "H83–H77": 1.82, "H84–H80": 1.97}, "stiff_vibrations_per_cm": [1356, 1424, 2155, 2179, 3640, 3662], "bonded_neighbours_Å": {"H77": "Si53 1.50", "H80": "Si56 1.50", "O81": "H83 0.97, O82 1.45", "O82": "H84 0.97, O81 1.45", "H83": "O81 0.97", "H84": "O82 0.97"}, "loewdin_charges_e": {"H77": -0.09, "H80": -0.07, "O81": -0.34, "O82": -0.35, "H83": 0.42, "H84": 0.42, "mean of all atoms": 0.04}, "gap_eV": {"r²SCAN+rVV10": 1.68, "HSE06-D3(BJ)": 2.11}, "dipole_e_Å": -0.04}, {"state": "the surface after the step", "is": "a minimum", "energy_eV": -5.31, "lengths_Å": {"Si49–O81": 1.63, "Si52–O82": 1.68, "O81–O82": 2.68, "Si49–Si52": 4.34}, "stiff_vibrations_per_cm": [2150, 2175, 3462, 3828], "bonded_neighbours_Å": {"Si49": "H73 1.49, O81 1.63, Si41 2.36, Ge48 2.39", "Si52": "H76 1.49, O82 1.68, Si43 2.35, Si44 2.35", "O81": "H83 0.98, Si49 1.63", "O82": "H84 0.96, Si52 1.68"}, "loewdin_charges_e": {"Si49": 0.79, "Si52": 0.7, "O81": -0.75, "O82": -0.73, "mean of all atoms": 0.04}, "gap_eV": {"r²SCAN+rVV10": 1.67, "HSE06-D3(BJ)": 2.1}, "band_edges_from_the_vacuum_eV": {"r²SCAN+rVV10": {"highest_filled": -5.11, "lowest_empty": -3.45}, "HSE06-D3(BJ)": {"highest_filled": -5.38, "lowest_empty": -3.27}}, "dipole_e_Å": 0.09}]}, "structures": {"about": "Positions in Å of the reacting groups and the atoms that hold them, with the vacuum along +z. The minima and saddles are r²SCAN+rVV10's. The slab is periodic in its plane, so two bonded atoms may be printed a cell apart.", "the surface before the step": "Si41 4.16 6.72 13.73; Si43 4.00 1.43 13.73; Si44 6.72 4.15 13.73; Ge48 1.42 4.01 13.75; Si49 3.26 4.94 14.97; Si52 4.94 3.22 14.95; H73 2.89 5.32 16.37; H76 5.33 2.83 16.34", "the surface after the step": "Si41 4.12 6.76 13.74; Si43 4.02 1.38 13.73; Si44 6.76 4.13 13.72; Ge48 1.40 4.05 13.78; Si49 2.58 5.64 15.13; Si52 5.61 2.53 15.01; H73 1.56 6.67 15.48; H76 6.65 1.53 15.41; O81 3.13 5.08 16.56; O82 4.96 3.11 16.45; H83 3.77 4.34 16.54; H84 5.58 3.24 17.17"}, "run_times": ["r²SCAN+rVV10 relaxation, with the learned potential PET-MAD choosing the steps, 14 runs (80 to 84 atoms): 33 to 264 s each on 16 vCPUs (AMD EPYC, AMD EPYC 9755, Intel Xeon).", "r²SCAN+rVV10 single point, with a search for lower electronic states, 17 runs (80 to 84 atoms): 48 to 188 s each on 16 vCPUs (AMD EPYC, Intel Xeon, Intel Xeon 6975P-C).", "search for the step's paths with the learned potential PET-MAD and D3(BJ), 2 runs (84 atoms): 1,469 to 4,007 s each on 16 vCPUs (AMD EPYC).", "starts for a second search with the learned potential PET-MAD and D3(BJ), 2 runs (84 atoms): 160 to 383 s each on 8 vCPUs (AMD EPYC, Intel Xeon).", "searches for saddles and their ends with a learned potential, and not DFT, 2 runs (84 atoms): 123 to 220 s each on one shared H100.", "r²SCAN+rVV10 relaxation of a molecule in the DFT code, with the learned potential PET-MAD choosing the steps (4 atoms): 34 s on 8 vCPUs (Intel Xeon).", "r²SCAN+rVV10 single point of a molecule in the DFT code, with a search for lower electronic states (4 atoms): 22 s on 8 vCPUs (AMD EPYC).", "r²SCAN+rVV10 search for saddles and their ends in the DFT code, with the learned potential PET-MAD choosing the steps, 2 runs (84 atoms): 866 to 1,062 s each on 16 vCPUs (AMD EPYC).", "search for the lowest product with the learned potential PET-MAD and D3(BJ) (84 atoms): 458 s on 16 vCPUs (AMD EPYC).", "rev-vdW-DF2 single point of a molecule in the DFT code, with a search for lower electronic states (4 atoms): 14 s on 8 vCPUs (AMD EPYC).", "RPBE single point of a molecule in the DFT code, with a search for lower electronic states (4 atoms): 11 s on 8 vCPUs (AMD EPYC).", "HSE06-D3(BJ) single point of a molecule in the DFT code, with a search for lower electronic states (4 atoms): 21 s on 8 vCPUs (AMD EPYC).", "ωB97M-V single point of a molecule in the DFT code, with a search for lower electronic states (4 atoms): 61 s on 8 vCPUs (AMD EPYC).", "rev-vdW-DF2 single point, with a search for lower electronic states, 3 runs (80 to 84 atoms): 42 to 91 s each on 16 vCPUs (AMD EPYC, AMD EPYC 9755, Intel Xeon).", "RPBE single point, with a search for lower electronic states, 3 runs (80 to 84 atoms): 23 to 50 s each on 16 vCPUs (AMD EPYC, Intel Xeon 6975P-C).", "HSE06-D3(BJ) single point, with a search for lower electronic states, 2 runs (80 to 84 atoms): 13 to 18 s each on one H200.", "ωB97M-V single point, with a search for lower electronic states, 2 runs (80 to 84 atoms): 32 to 34 s each on one H200.", "r²SCAN+rVV10 force constants by finite differences in the DFT code, 7 runs (80 to 84 atoms): 316 to 1,073 s each on 16 vCPUs (AMD EPYC, AMD EPYC 9755, Intel Xeon).", "r²SCAN+rVV10 force constants by finite differences in the DFT code (4 atoms): 80 s on 8 vCPUs (AMD EPYC).", "HSE06-D3(BJ) single point, with a search for lower electronic states (84 atoms): 18 s on one H100.", "ωB97M-V single point, with a search for lower electronic states (84 atoms): 39 s on one H100.", "rev-vdW-DF2 single points on 3 structures in the DFT code, with a search for lower electronic states (84 atoms): 261 s on 16 vCPUs (AMD EPYC 9755).", "RPBE single points on 3 structures in the DFT code, with a search for lower electronic states (84 atoms): 203 s on 16 vCPUs (AMD EPYC 9755).", "HSE06-D3(BJ) single points on 3 structures in the DFT code, with a search for lower electronic states (84 atoms): 55 s on one H100.", "single points of a molecule or a capped cluster in HSE06-D3(BJ), ωB97M-V, r²SCAN+rVV10, in a triple-zeta basis, in the DFT code, 5 runs (4 to 27 atoms): 7 to 52 s each on 8 vCPUs (AMD EPYC).", "CCSD(T) of a molecule or a capped cluster in a triple-zeta basis, with MP2 in a quadruple-zeta one, in the DFT code, 4 runs (23 to 27 atoms): 80 to 270 s each on 32 vCPUs (AMD EPYC, AMD EPYC 9755, Intel Xeon).", "CCSD(T) of a molecule or a capped cluster in a triple-zeta basis, with MP2 in a quadruple-zeta one, in the DFT code (4 atoms): 7 s on 8 vCPUs (AMD EPYC).", "search for open lines to the bond with the learned potential PET-MAD and D3(BJ) (84 atoms): 670 s on 16 vCPUs (AMD EPYC).", "r²SCAN+rVV10 search for a direct attack in the DFT code, with the learned potential PET-MAD choosing the steps, 2 runs (84 atoms): 315 to 542 s each on 16 vCPUs (AMD EPYC, Intel Xeon).", "search for an intact product with the learned potential PET-MAD and D3(BJ) (84 atoms): 551 s on 16 vCPUs (AMD EPYC)."]}